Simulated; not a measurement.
{"formula": "C16H14Cl2N4OZn", "space_group": "P-1", "property": "band gap", "method": {"name": "HSE06, without phonons or spin–orbit coupling, but for the values that name the coupling", "program": "dft", "known_error": "In our tests on crystals of molecules or rare-gas atoms, HSE06's gap was 2 to 4.6 eV narrower than our G₀W₀'s and 3.8 narrower than one measured band gap, though 0.3 above one edge of absorption."}, "notes": ["Coordinates of k are in the reciprocal axes of the conventional cell."], "values": {"band_gap_eV": 4.47, "gap_type": "direct", "valence_top_at": "zone-boundary point k = (0.5, −0.5, 0)", "conduction_bottom_at": "zone-boundary point k = (0.5, −0.5, 0)", "least_direct_gap_eV": 4.47, "band_gap_with_spin_orbit_eV": 4.47}, "structure": {"cell": {"a": 8.149, "b": 8.918, "c": 11.729, "alpha": 96.39, "beta": 96.25, "gamma": 103.82}, "sites": [["Zn", "2i", 0.1792, 0.1468, 0.1441], ["C", "2i", 0.1003, 0.6415, 0.2618], ["C", "2i", 0.1612, 0.5842, 0.3389], ["C", "2i", 0.2351, 0.5156, 0.4321], ["C", "2i", 0.2362, 0.0366, 0.4979], ["C", "2i", 0.2976, 0.1611, 0.5861], ["C", "2i", 0.3109, 0.8678, 0.0548], ["C", "2i", 0.3146, 0.5947, 0.7853], ["C", "2i", 0.3183, 0.031, 0.4001], ["C", "2i", 0.3785, 0.4849, 0.8373], ["C", "2i", 0.4291, 0.0777, 0.8493], ["C", "2i", 0.4439, 0.4602, 0.1523], ["C", "2i", 0.4462, 0.275, 0.5811], ["C", "2i", 0.449, 0.8474, 0.7154], ["C", "2i", 0.4609, 0.1476, 0.3904], ["C", "2i", 0.463, 0.8213, 0.0611], ["C", "2i", 0.4707, 0.7328, 0.5158], ["O", "2i", 0.3232, 0.6299, 0.5291], ["N", "2i", 0.3227, 0.9884, 0.1365], ["N", "2i", 0.4011, 0.3262, 0.1958], ["N", "2i", 0.4496, 0.7056, 0.767], ["N", "2i", 0.4832, 0.0195, 0.1951], ["H", "2i", 0.0461, 0.6918, 0.193], ["H", "2i", 0.1355, 0.4364, 0.4673], ["H", "2i", 0.1239, 0.9455, 0.5037], ["H", "2i", 0.1859, 0.6024, 0.7593], ["H", "2i", 0.1937, 0.8223, -0.0041], ["H", "2i", 0.2302, 0.1702, 0.6603], ["H", "2i", 0.2692, 0.9347, 0.3308], ["H", "2i", 0.3194, 0.4464, 0.4002], ["H", "2i", 0.3059, 0.3807, 0.8648], ["H", "2i", 0.2965, 0.0635, 0.8169], ["H", "2i", 0.3143, 0.8437, 0.6922], ["H", "2i", 0.3446, 0.509, 0.1156], ["H", "2i", 0.4926, 0.7287, 0.0069], ["H", "2i", 0.4959, 0.3677, 0.6529], ["Cl", "2i", 0.0085, 0.8369, 0.7354], ["Cl", "2i", 0.1066, 0.1896, 0.9625]], "relaxed_in": "r²SCAN+rVV10", "starting_structure": "a measured one from the Crystallography Open Database"}, "ground_state": {"method": "r²SCAN+rVV10", "program": "dft", "energy_above_hull_meV_per_atom": 321, "band_gap_eV": 3.64, "magnetic_order": "none"}, "notes_on_the_results": {"notes": ["Spin–orbit coupling doesn't change the gap in r²SCAN on this structure, and so is taken not to change HSE06's."]}, "run_times": {"this_property": ["HSE06 single point with band energies (76 atoms, 8 k-points, bands at 4 k-points): 49 s on 32 vCPUs (Intel Xeon).", "r²SCAN single point, 2 runs (76 atoms): 12 s (12 k-points) and 45 s (60 k-points) on 16 vCPUs (Intel Xeon).", "r²SCAN single point with band energies, 3 runs (76 atoms, 12 k-points): from 32 s (bands at 30 k-points) to 60 s (bands at 95 k-points) on 16 vCPUs (Intel Xeon), summing to 2.1 min.", "r²SCAN+SOC single point with band energies (76 atoms, 12 k-points, with a search for the band edges over many further k-points): 53 s on 16 vCPUs (Intel Xeon).", "Together these used 89 vCPU-minutes.", "Of these, the runs added for a study of the band edges with spin–orbit coupling (methods run: r²SCAN, r²SCAN+SOC) used 63 vCPU-minutes.", "A calculation may also rest on runs that weren't added for it."]}}